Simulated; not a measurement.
{"formula": "Fe2NbS3", "space_group": "P2_1/m", "property": "band gap", "method": {"name": "HSE06, without phonons or spin–orbit coupling", "program": "dft", "known_error": "In our tests on 44 magnetic insulators of 3d metals, HSE06 missed the measured gap, mostly an edge of absorption, by 0.7 eV on average, and was usually too wide."}, "notes": ["The least direct gap is taken within one spin.", "HSE06's band edges were sought on its k-mesh, at points where the ground state's bands lie at or near their edges, and where its own levels pointed to a narrower gap. So a place that symmetry doesn't fix is usually taken from those bands, and is only rough.", "HSE06 can open a false gap in a magnetic chalcogenide, pnictide or intermetallic compound of V, Cr, Fe, Co or Ni that is really a metal, or make a real gap far too wide: in one of our tests three times the measured one.", "Coordinates of k are in the reciprocal axes of the conventional cell.", "The remaining notes are on the crystal's structure and ground state.", "Without a U, r²SCAN+rVV10 can turn an insulating sulfide or selenide with moments into a metal, as r²SCAN did GaV₄S₈ in our tests, though most such metals had no gap in HSE06 either.", "r²SCAN+rVV10 can give a metal moments that are too large, or that the real one lacks, and can choose the wrong order.", "r²SCAN puts the magnetic metals Cr, Fe and Co too low in energy beside many of their compounds, so this crystal's energy above the hull may be too high."], "caution": "Some of these results are doubtful; see the notes after them.", "values": {"band_gap_eV": 0.2, "gap_type": "indirect", "valence_top_at": "zone-boundary point k = (0.5, 0, 0)", "conduction_bottom_at": "near k = (0.5, 0.12, −0.5)", "least_direct_gap_eV": 0.49, "least_direct_gap_at": "zone-boundary point k = (0.5, 0, −0.5)"}, "structure": {"cell": {"a": 6.893, "b": 3.415, "c": 9.469, "beta": 99.58}, "sites": [["Fe", "2e", 0.0556, 0.25, 0.4281], ["Fe", "2e", 0.5965, 0.25, 0.085], ["Nb", "2e", 0.2574, 0.25, 0.7092], ["S", "2e", 0.5902, 0.25, 0.8369], ["S", "2e", 0.7177, 0.25, 0.4899], ["S", "2e", 0.9278, 0.25, 0.1793]], "relaxed_in": "r²SCAN+rVV10", "starting_structure": "a guess, made by putting other elements into a known structure and scaling its cell"}, "ground_state": {"method": "r²SCAN+rVV10", "program": "dft", "energy_above_hull_meV_per_atom": 154, "band_gap_eV": 0.0, "magnetic_order": "ferrimagnetic", "kind_of_order_is_decided_in_this_method": false}, "notes_on_the_results": {"notes": ["Both edges belong to the minority spin.", "HSE06's state is the lower of two that were found with the d or f orbitals filled differently, by 2 meV per atom.", "The remaining notes are on the crystal's structure and ground state.", "The magnetic order is undecided, since the lowest states are too close to rank with confidence."]}, "run_times": {"this_property": ["HSE06 single point with band energies, 3 runs (12 atoms, 72 k-points, spin-polarised): from 68 s to 1.7 min (both of those: bands at 8 k-points) on 16 vCPUs (AMD EPYC), summing to 4.2 min.", "PBEsol+U single point, 6 runs (12 atoms, 18 k-points, spin-polarised): 8 to 11 s each on 4 vCPUs (AMD EPYC), summing to 58 s.", "PBEsol+U search for the lowest filling of the orbitals (12 atoms, 18 k-points, spin-polarised, light settings): 95 s on 4 vCPUs (AMD EPYC).", "Together these used 77 vCPU-minutes."]}}